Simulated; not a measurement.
{"formula": "V2GeC", "space_group": "P6_3/mmc", "property": "relaxed structure and ground state", "method": {"name": "AM05", "program": "VASP 6.6.1", "in_general": "The crystal is relaxed with density functional theory in VASP, a plane-wave PAW code, using AM05, a GGA functional, with spin. DFT starts from a learned potential's guess (PET-MAD or PET-OMat) where that lies near the starting structure, and from the starting structure too where the guess goes far. A few collinear magnetic orders are tried wherever a moment survives, and the relaxation keeps the starting symmetry unless such an order lowers it. All this is at 0 K, for perfectly ordered crystals, without zero-point energy, spin–orbit coupling, a Hubbard U or long-range dispersion forces. VASP gives the energies, forces and stresses, and our own optimiser moves the atoms and the cell, with the stress corrected for the finite cutoff."}, "values": {"volume_Å3_per_atom": 11.48, "density_g_per_cm3": 6.74, "band_gap_eV": 0.0, "magnetic_order": "none"}, "structure": {"cell": {"a": 2.96, "c": 12.111}, "sites": [["V", "4f", "1/3", "2/3", 0.5881], ["Ge", "2c", "1/3", "2/3", 0.25], ["C", "2a", 0, 0, 0]], "relaxed_in": "AM05", "starting_structure": "a calculated one from the Materials Project", "before_relaxation": {"space_group": "P6_3/mmc", "cell": {"a": 3.005, "c": 12.024}, "sites": [["V", "4f", "1/3", "2/3", 0.5892], ["Ge", "2c", "1/3", "2/3", 0.25], ["C", "2a", 0, 0, 0]]}}, "notes_on_the_results": {"notes": ["Relaxed V₂GeC: space group P6_3/mmc, 8 atoms in the primitive cell, 11.48 Å³ per atom, 6.74 g/cm³", "Neighbours: V has 3 C at 2.01 Å, 3 Ge at 2.60 Å and 9 V (3 at 2.73 and 6 at 2.96 Å). Ge has 6 V at 2.60 Å and 6 Ge at 2.96 Å [anticuboctahedron]. C has 6 V at 2.01 Å [CV₆ octahedron, angles 85 to 95°].", "Elemental C couldn't be calculated in AM05, so there is no formation energy.", "Magnetism: no moments. No lower state came from starting with parallel or opposed spins.", "Band gap (AM05): none, so it is a metal. The density of states at the Fermi level, averaged over about 0.1 eV, is 0.65 per eV per atom."]}, "run_times": {"this_calculation": ["VASP, AM05 single point, 8 runs (8 atoms): from 15 s (363 k-points, light settings) to 48 s (676 k-points) on 16 vCPUs, summing to 4.7 min.", "VASP, AM05 single point, 2 runs (16 atoms, 162 k-points, spin-polarised, light settings): 2.2 to 2.9 min each on 32 vCPUs (AMD EPYC).", "The learned potential PET-OMat, finite-difference Hessian to precondition DFT's relaxation, 2 runs (8 atoms): 8 to 11 s each on 4 vCPUs (Intel Xeon).", "VASP, AM05 relaxation, 2 runs (8 atoms): 97 s (676 k-points, 3 steps) and 2.0 min (300 k-points, 4 steps) on 16 vCPUs (AMD EPYC).", "VASP, AM05 single point with band energies (8 atoms, 676 k-points, bands at 124 k-points): 2.1 min on 16 vCPUs (AMD EPYC).", "Together these used 5.5 vCPU-hours."]}}